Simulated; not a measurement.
{"formula": "Ga2PoSe2", "space_group": "I4_1md", "property": "refractive index and optical absorption", "method": {"name": "r²SCAN+rVV10 by independent particles, moved to HSE06's gap, without excitons, local fields, phonons or spin–orbit coupling", "program": "dft", "known_error": "In our tests on 54 crystals with direct gaps over 1.2 eV, it missed the refractive index measured below the gap by 3% on average, while Abbe numbers were about a quarter too high, and absorption near the edge was often only half the measured."}, "notes": ["The onsets share the error of HSE06's gap. We have no test against measurement on compounds of Po or At, and in our tests on 56 of Tl, Pb or Bi, HSE06 without spin–orbit coupling missed the measured gap by 0.5 eV on average, and was usually too wide.", "The remaining notes are on the crystal's structure and ground state.", "Nearly all the compounds of Po from which the hull is built are copies of like elements' compounds, so a missing competing phase is likelier than usual.", "Without spin–orbit coupling, the gap in r²SCAN+rVV10 of a compound of Pb, Bi or Po can be far wider than the real one, as it is in PbTe and Bi₂Te₃.", "With spin–orbit coupling a gap in r²SCAN+rVV10 is usually too narrow, so it needn't be nearer the real one than the gap without."], "caution": "Some of these results are doubtful; see the notes after them.", "values": {"refractive_index_at_long_wavelengths": 2.74, "electronic_permittivity": 7.5, "refractive_index_at_589_nm": 3.09, "refractive_index_at_589_nm_by_polarisation": {"across c": 3.12, "along c": 3.04}, "birefringence_at_long_wavelengths": 0.002, "birefringence_at_589_nm": 0.08, "abbe_number": null, "onset_of_direct_absorption_at_1_per_μm_eV": 2.3, "onset_above_band_gap_eV": 0.17, "onset_of_direct_absorption_at_10_per_μm_eV": 2.59, "direct_absorption_at_589_nm_per_μm": 0, "efficiency_of_an_ideal_solar_cell_0.5_μm_thick_by_direct_absorption_percent": 15.0}, "structure": {"cell": {"a": 7.372, "c": 10.564}, "sites": [["Ga", "8b", 0, 0.2228, 0], ["Po", "4a", 0, 0, 0.5886], ["Se", "8b", 0, 0.2519, 0.228]], "relaxed_in": "r²SCAN+rVV10", "starting_structure": "a guess, made by putting other elements into another crystal's structure, with its cell estimated from like compounds, by learned potentials and a fit to DFT's volumes"}, "ground_state": {"method": "r²SCAN+rVV10", "program": "dft", "energy_above_hull_meV_per_atom": 0, "magnetic_order": "none"}, "notes_on_the_results": {"notes": ["Every transition is moved up by 0.39 eV, which makes the least direct gap 2.26 eV, as in HSE06. The band gap in HSE06 is 2.13 eV, and without phonons nothing is absorbed between the two.", "The transition across r²SCAN+rVV10's least direct gap, at Γ, is allowed: its Kane energy 2|p|²/m is 7.08 eV, as a mean over polarisations (11 across c and 0.00 along c). That is summed over the 2 transitions within about 0.03 eV of the lowest.", "The polarisations' onsets lie close together: their spread, from where one reaches 1 per μm to where all do, is 0.06 eV.", "Up to 9 eV, the mean ε₂, smoothed by 0.1 eV, has peaks of 6.8 at 3.7 eV and 14 at 4.7 eV.", "The mean index rises by 0.4408 from 656 to 486 nm, for an Abbe number of 4.7, which doesn't count, since the crystal absorbs at or near those wavelengths.", "Sunlight (AM1.5G) offers 11.8 mA/cm² above the band gap of 2.13 eV, of which a film 500 nm thick on a mirror, with no reflection at its front, absorbs 8.9 by direct transitions. With only the radiative loss of a perfect absorber with that gap, a film's efficiency would be 15.0%.", "Spin–orbit coupling, which is left out, narrows the least direct gap by 0.51 eV, and may move the onsets by as much. The absorption at 589 nm could then be much stronger. A solar cell's efficiency could be far from this one."]}, "run_times": {"this_property": ["HSE06 single point with band energies (10 atoms, 3×3×3 k-mesh, bands at 3 k-points): 43 s on 16 vCPUs (Intel Xeon).", "r²SCAN+rVV10 single point with independent-particle optics, 2 runs (10 atoms, 75 k-points): 42 s (1 k-point for the optics, 19 empty bands) and 7.2 min (52 empty bands, k·p interpolation between the k-points) on 4 vCPUs (Intel Xeon).", "Together these used 43 vCPU-minutes."]}}